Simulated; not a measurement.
{"material": "Ruddlesden–Popper Sr₂TiO₄, as a (001) film at −3% biaxial strain", "wanted": "its permittivity, soft modes and gap, as a capacitor's dielectric", "series": ["Ruddlesden–Popper Sr₂TiO₄, as a (001) film under biaxial strain: the strain changes", "Ruddlesden–Popper Srₙ₊₁TiₙO₃ₙ₊₁, as a (001) film at −3% biaxial strain: n changes"], "method": "Plane-wave PAW DFT in VASP 6.6.1 (a patched build, r10), at 0 K and without spin, in a neutral periodic cell, Sr₈Ti₄O₁₆. It has a cutoff of 600 eV, mostly the GW potentials, a correction for Pulay stress, and 8 k-points, moved a quarter of a step off Γ. The learned potential PET-MAD searched for distortions from 33 shaken starts, and PBEsol relaxed its lowest 2 minima and went on from the lowest. Each functional relaxed the atoms and the lattice itself, and went on downhill wherever a vibration at Γ was unstable, alone or with a strain, whose stiffness was taken from the learned potential. So only distortions with this cell's period were tried. The film is a bulk cell with no surfaces, which can stretch and shear out of its plane. Its strain is counted from the stress-free cell's lattice in the same functional, made tetragonal at its own volume, and is positive in tension. Force constants are by central differences: along all 81 directions in PBEsol, and along the soft and polar ones (15 in r²SCAN+rVV10 and 13 in the LDA) in the others, with PBEsol's between the rest. Optical permittivities and Born charges are by perturbation theory, which VASP doesn't have for meta-GGAs. So each permittivity that is labelled r²SCAN+rVV10 has that functional's structure and forces, but PBEsol's optical part and Born charges on that structure. For fields of 1 MV/cm, the atoms are relaxed at fixed strain under the field's forces on their zero-field Born charges, with the symmetry that the field leaves. Gaps are on a finer mesh through Γ. A hybrid's is for the r²SCAN+rVV10 structure, as PBEsol's gap there plus the hybrid's change from it on a coarse mesh. The dielectric-dependent hybrid is PBE0 with its share of exact exchange set to 1 over PBEsol's mean optical permittivity there.", "definitions": "Permittivities are relative and at fixed strain, for one domain with classical ions at 0 K, and have no part from moving walls, hopping defects or carriers. a, b and c are the conventional axes of the ideal Ruddlesden–Popper structure, as this cell deforms them. Where it shears them, values along a, b and c are along the three perpendicular directions that lie nearest to them. A mean is a third of the trace. A numerical range is for every force constant being 0.1 eV/Å² stiffer or softer, and a permittivity is given as over a value where a direction that carries a dipole is too flat to resolve. The permittivity between two fields is the change in electric displacement over the change in field, each applied to the relaxed cell. An axis's soft mode is the lowest transverse vibration that gives at least a tenth of the ions' permittivity along it, or else the one that gives most. Where several give about a tenth, a slight change in the forces can change which that is. Even with no strain, a film's plane can split equal vibrations, and so their share. A negative frequency is an imaginary one. A polar distortion is one that allows a polarisation which the ions on their ideal sites wouldn't, and may be only a dopant's off-centring. Shifts are from the nearest ideal sites, less the anions' mean shift. Their polarisation has no part from the electrons, and includes that of the atoms that move around a dopant or vacancy, which isn't ferroelectricity. Space groups hold within 0.012 Å, and coordinations are Hoppe's effective ones. A cell's framework is the bonds of the cations on Ti's sites, up to 1.3 times each one's mean length. The cell counts as its phase while it keeps most of the ideal framework's bonds, gains few others, and keeps roughly its shape, so it may be tilted, distorted, or rebuilt around a dopant.", "known_errors": ["Against measurements, where the first method is judged by marks that were set beforehand. In these checks alone, a cell with any polar distortion counts as having a 1/ε of 0, since none of the measured crystals is ferroelectric.", "1/ε of titanates and KTaO₃ at room temperature, in r²SCAN+rVV10, PBEsol and the LDA: 5 values are off by a mean 46%, 61% and 32%, or with signs −43%, −61% and −12% (mark 20%). That misses. Scored again afterwards, with each polar cell's own permittivity: 5 values are off by a mean 36%, 42% and 32%, or with signs −33%, −41% and −12%.", "1/ε of rutile, titanates and BaZrO₃ under 50 K, in r²SCAN+rVV10, PBEsol and the LDA: 6 values are off by a mean 32%, 49% and 31%, or with signs −27%, −49% and −2.7% (mark 20%). That misses.", "1/ε between undoped oxides or their axes, in r²SCAN+rVV10, PBEsol and the LDA: 20 changes are off by 23%, 24% and 26% of their mean size (mark 50%); the sign is right in 20, 20 and 20 of 20 (mark 80%). That passes. Scored again afterwards, with each polar cell's own permittivity: 20 changes are off by 24%, 26% and 26% of their mean size; the sign is right in 20, 19 and 20 of 20.", "Whether a crystal, alloy or strained film is ferroelectric when cold, in r²SCAN+rVV10, PBEsol and the LDA: it's right in 17, 15 and 17 of 19 (mark 80%). That passes.", "Anatase's soft mode under strain, with no measurement on strained rutile, in r²SCAN+rVV10, PBEsol and the LDA: 3 changes are off by 113%, 121% and 62% of their mean size (mark 50%); the sign is right in 3, 3 and 3 of 3 (mark 100%). That misses.", "SrTiO₃'s permittivity between ±1 MV/cm at room temperature, from a fit that is probably extrapolated, and which of two directions in rutile a field lowers more, in r²SCAN+rVV10, PBEsol and the LDA: 1 value is off by 39%, 54% and 17%, or with signs 39%, 54% and 17% (mark 30%); the sign is right in 1, 1 and 1 of 1 (mark 100%). That misses.", "Undoped oxides' soft modes at room temperature, in r²SCAN+rVV10, PBEsol and the LDA: 11 values are off by a mean 17%, 27% and 15%, or with signs −14%, −27% and −9% (mark 15%). That misses.", "Lattice constants from rutile to RuO₂, IrO₂ and SnO₂, in r²SCAN+rVV10, PBEsol and the LDA: 6 changes are off by 10%, 17% and 16% of their mean size (mark 20%); the sign is right in 6, 6 and 6 of 6 (mark 100%). That passes.", "Undoped oxides' lattice constants at room temperature, in r²SCAN+rVV10, PBEsol and the LDA: 12 values are off by a mean 0.2%, 0.3% and 1.2%, or with signs −0.2%, −0.3% and −1.2% (mark 0.5%). That passes.", "Undoped oxides' optical permittivity, which for the first method is PBEsol's on its structure, in r²SCAN+rVV10, PBEsol and the LDA: 7 values are off by a mean 15%, 16% and 15%, or with signs 15%, 16% and 15% (mark 10%). That misses.", "Undoped oxides' gaps, mostly optical ones, in HSE06, the dielectric-dependent hybrid, r²SCAN+rVV10, PBEsol and the LDA: 18 values are off by a mean 8%, 6%, 29%, 42% and 40%, or with signs −2.6%, 3.0%, −29%, −42% and −40% (mark 10%); 11 changes are off by 38%, 20%, 38%, 48% and 43% of their mean size (mark 50%); the sign is right in 10, 11, 10, 9 and 10 of 11 (mark 80%). That passes.", "A ferroelectric cell's permittivity is that of one frozen domain. So a dopant or strain that makes it more polar can lower it here, and yet raise it at room temperature, by bringing the Curie point nearer. No such permittivity has a check against measurements.", "A finer k-mesh moved a soft mode's force constant by up to 0.1 eV/Å² in rutile, anatase and SrTiO₃, which is about 3% of a permittivity of 100, and 30% of one of 1,000. Equivalent axes can differ by as much. Four cases were repeated whole on finer meshes, which moved their gaps by under 1%.", "In the first 63 repeats in Quantum ESPRESSO, with other potentials, PBEsol's 1/ε differed by a median 3%. Soft crystals differed more: KTaO₃'s permittivity was about 330 here and 2,500 there, and BaO's 109 and 75.", "The learned potential slightly favours polar forms. Of the first 135 cells that were searched again from another seed, two ended lower, by 1 and 4 meV per formula unit. "], "static_permittivity_normal_to_the_film": {"r²SCAN+rVV10": 23.4, "PBEsol": 24.3, "LDA": 22.2}, "static_permittivity_along_a_b_c": {"r²SCAN+rVV10": [38.9, 38.9, 23.4], "PBEsol": [45.5, 45.5, 24.3], "LDA": [41.2, 41.2, 22.2]}, "mean_static_permittivity": {"r²SCAN+rVV10": 33.7, "PBEsol": 38.5, "LDA": 34.9}, "optical_permittivity_along_a_b_c": {"PBEsol on the r²SCAN+rVV10 structure": [5.23, 5.23, 4.76], "PBEsol": [5.22, 5.22, 4.77], "LDA": [5.24, 5.24, 4.78]}, "normal to the film": {"static_permittivity's_numerical_range": {"r²SCAN+rVV10": [23.1, 23.7], "PBEsol": [24.0, 24.6], "LDA": [22.0, 22.4]}, "permittivity_between_fields_of_±1_MV_per_cm": {"r²SCAN+rVV10": 23.4, "PBEsol": 24.2, "LDA": 22.2}, "polarisation_gained_in_each_field_uC_per_cm2": {"r²SCAN+rVV10": [1.98, 1.98], "PBEsol": [2.06, 2.06], "LDA": [1.88, 1.88]}, "energy_stored_in_each_field_J_per_cm3": {"r²SCAN+rVV10": [0.99, 0.99], "PBEsol": [1.02, 1.02], "LDA": [0.94, 0.94]}}, "soft_mode_along_a_b_c_per_cm": {"r²SCAN+rVV10": [232, 232, 225], "PBEsol": [139, 139, 220], "LDA": [143, 143, 235]}, "its_share_of_the_ions'_permittivity": {"r²SCAN+rVV10": [0.28, 0.28, 0.35], "PBEsol": [0.1, 0.1, 0.36], "LDA": [0.11, 0.11, 0.32]}, "the_cell's_lowest_and_highest_optical_vibration_per_cm": {"PBEsol": [74, 886]}, "gap_eV": {"r²SCAN+rVV10": 2.72, "PBEsol": 2.32, "LDA": 2.35, "HSE06": 3.84, "dielectric-dependent hybrid": 4.09}, "dielectric-dependent_hybrid's_share_of_exact_exchange": 0.197, "space_group": {"r²SCAN+rVV10": "Cmce", "PBEsol": "Cmce", "LDA": "Cmce"}, "a_b_c_A": {"r²SCAN+rVV10": [3.76, 3.76, 12.872], "PBEsol": [3.756, 3.756, 12.846], "LDA": [3.719, 3.719, 12.736]}, "angles_deg": {"r²SCAN+rVV10": [90.0, 90.0, 90.0], "PBEsol": [90.0, 90.0, 90.0], "LDA": [90.0, 90.0, 90.0]}, "volume_per_formula_unit_A3": {"r²SCAN+rVV10": 90.97, "PBEsol": 90.6, "LDA": 88.09}, "mean_polar_shift_of_Ti_along_a_b_c_A": {"r²SCAN+rVV10": [0.0, 0.0, 0.0], "PBEsol": [0.0, 0.0, 0.0], "LDA": [0.0, 0.0, 0.0]}, "mean_angle_at_the_anions_that_join_octahedra_deg": {"r²SCAN+rVV10": 169.5, "PBEsol": 166.9, "LDA": 165.5}, "as_a_film": {"normal_along_a_b_c": [0.0, 0.0, 1.0], "mean_stress_in_the_plane_GPa": {"r²SCAN+rVV10": -9.1, "PBEsol": -8.1, "LDA": -8.5}, "energy_over_the_stress-free_cell_meV_per_formula_unit": {"r²SCAN+rVV10": 168.1, "PBEsol": 155.9, "LDA": 164.7}}, "what_explains_them_in_r²SCAN+rVV10": {"by_element": {"Sr": {"mean_bond_A": 2.63, "shortest_bond_A": 2.503, "coordination": 8.6, "largest_shift_A": 0.07, "mean_PBEsol_born_charge_along_a_b_c_e": [2.41, 2.41, 2.68]}, "Ti": {"mean_bond_A": 1.921, "shortest_bond_A": 1.888, "coordination": 5.8, "largest_shift_A": 0.0, "mean_PBEsol_born_charge_along_a_b_c_e": [7.33, 7.33, 4.81]}, "O": {"largest_shift_A": 0.17, "mean_PBEsol_born_charge_along_a_b_c_e": [-3.04, -3.04, -2.54]}}, "framework's_bonds": {"ideal": 24, "lost": 0, "new": 0}, "valence_edge": {"over_the_mean_potential_at_the_oxygen_cores_eV": 121.77, "elements'_shares": {"O": 0.96}}, "conduction_edge": {"over_the_mean_potential_at_the_oxygen_cores_eV": 124.48, "elements'_shares": {"Ti": 0.95}}}, "changes": {"from": "Ruddlesden–Popper Sr₂TiO₄, as a (001) film at 0% biaxial strain", "1000 over the static permittivity normal to the film": {"r²SCAN+rVV10": -10.3, "PBEsol": -9.2, "LDA": -8.9, "methods_agree_on_the_sign": "yes"}, "1000 over the mean static permittivity": {"r²SCAN+rVV10": 10.9, "PBEsol": 10.6, "LDA": 9.1, "methods_agree_on_the_sign": "yes"}, "the permittivity between fields of ±1 MV/cm normal to the film": {"r²SCAN+rVV10": 4.5, "PBEsol": 4.4, "LDA": 3.7, "methods_agree_on_the_sign": "yes"}, "the gap, in eV": {"r²SCAN+rVV10": 0.29, "PBEsol": 0.32, "LDA": 0.36, "HSE06": 0.29, "dielectric-dependent hybrid": 0.27, "methods_agree_on_the_sign": "yes"}}, "r²SCAN+rVV10_structure": {"cell_A": [[3.76, 3.76, 0.0], [3.76, -3.76, 0.0], [0.0, 0.0, -12.872]], "fractional_positions": {"Sr": "0.0000 0.5000 0.1481; 0.0000 0.5000 0.8519; 0.5000 0.0000 0.1481; 0.5000 0.0000 0.8519; 0.0000 0.0000 0.6481; 0.0000 0.0000 0.3519; 0.5000 0.5000 0.6481; 0.5000 0.5000 0.3519", "Ti": "0.0000 0.5000 0.5000; 0.5000 0.0000 0.5000; 0.0000 0.0000 0.0000; 0.5000 0.5000 0.0000", "O": "0.0000 0.5000 0.6575; 0.0000 0.5000 0.3425; 0.2729 0.2730 0.5000; 0.0000 0.0000 0.1575; 0.0000 0.0000 0.8425; 0.5000 0.0000 0.6575; 0.5000 0.0000 0.3425; 0.2729 0.2270 0.0000; 0.2271 0.7730 0.5000; 0.2271 0.7270 0.0000; 0.7729 0.2270 0.5000; 0.7271 0.7270 0.5000; 0.5000 0.5000 0.1575; 0.5000 0.5000 0.8425; 0.7271 0.7730 0.0000; 0.7729 0.2730 0.0000"}}, "run_times": ["a search with the learned potential PET-MAD, 2 runs (28 atoms): 77 to 93 s each on 16 vCPUs (AMD EPYC).", "PBEsol relaxation in VASP, 5 runs (28 atoms): 202 to 485 s each on 16 vCPUs (AMD EPYC, Intel Xeon).", "PBEsol forces on displaced atoms in VASP, 3 runs (28 atoms): 516 to 2,172 s each on 16 vCPUs (AMD EPYC).", "r²SCAN+rVV10 relaxation in VASP, 3 runs (28 atoms): 786 to 1,472 s each on 16 vCPUs (AMD EPYC).", "PBEsol permittivity and Born charges by perturbation theory in VASP, 3 runs (28 atoms): 871 to 2,851 s each on 16 vCPUs (AMD EPYC, Intel Xeon).", "r²SCAN+rVV10 forces on displaced atoms in VASP, 6 runs (28 atoms): 573 to 1,328 s each on 16 vCPUs (AMD EPYC).", "r²SCAN+rVV10 relaxation under constant forces in VASP (28 atoms): 919 s on 16 vCPUs (AMD EPYC).", "r²SCAN+rVV10 levels on a fine mesh in VASP (28 atoms): 879 s on 16 vCPUs (AMD EPYC).", "PBEsol relaxation under constant forces in VASP (28 atoms): 178 s on 16 vCPUs (AMD EPYC).", "PBEsol levels on a fine mesh in VASP, 3 runs (28 atoms): 220 to 324 s each on 16 vCPUs (AMD EPYC, Intel Xeon).", "LDA relaxation in VASP, 2 runs (28 atoms): 282 to 342 s each on 16 vCPUs (AMD EPYC).", "LDA forces on displaced atoms in VASP, 2 runs (28 atoms): 329 to 523 s each on 16 vCPUs (AMD EPYC, Intel Xeon).", "LDA permittivity and Born charges by perturbation theory in VASP (28 atoms): 795 s on 16 vCPUs (Intel Xeon).", "LDA relaxation under constant forces in VASP (28 atoms): 148 s on 16 vCPUs (Intel Xeon).", "LDA levels on a fine mesh in VASP (28 atoms): 266 s on 16 vCPUs (AMD EPYC).", "HSE06 single point in VASP, 2 runs (28 atoms): 678 to 994 s each on 32 vCPUs (AMD EPYC, Intel Xeon).", "dielectric-dependent hybrid single point in VASP (28 atoms): 1,429 s on 32 vCPUs (AMD EPYC)."]}